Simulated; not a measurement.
{"formula": "InAlSb2", "space_group": "P-4m2", "property": "barrier to an ion's migration", "of": {"ion": "Al", "charge": 3, "mechanism": "interstitial", "path": "the easiest"}, "method": {"name": "r²SCAN+rVV10 in a supercell, on paths from nudged elastic bands in the learned potential PET-MAD", "program": "The DFT code, with UPET 0.3.1 and ASE 3.30 for the paths", "known_error": "For insulators' own interstitials we have compared only four barriers with measurements, and plain r²SCAN was 0.2 to 0.4 eV too low for F in three fluorites, and 0.06 for Ag in AgBr."}, "notes": ["The barrier is the least energy, above the lowest form of one isolated interstitial, at which the hops that were found join into an endless path. The energy to make the interstitial, its binding to other defects, and zero-point motion are left out.", "The supercell has 64 atoms and repeats every 12.7 Å, with the crystal's lattice held. The interstitial is made by adding Al³⁺, against a uniform background charge, so no polaron goes with it. A real interstitial may take a lower charge than that.", "The potential's own figures, the hops' lengths and the size corrections come from structures that the learned potential PET-MAD relaxed and DFT didn't. The potential was trained on r²SCAN, and has no notion of charge.", "Each energy has its own size correction, for the strain between the defect and its periodic copies, which the potential finds in a cell of 256 atoms.", "The search follows a limited number of forms and hops, and can miss a lower path.", "Fixed settings of the search for hops, unless a run says otherwise: BFGS relaxes the defect's forms to 0.015 eV/Å or for 150 steps, whichever comes first. Each hop is first relaxed halfway along, in up to 5 of the roomiest ways past the atoms in between. Only hops that may bear on a barrier, and a few more, get a band, by one of those ways. Another way gets one only if its middle lies below that band's top, so a lower way can be missed. A band starts with 5 to 9 images between its ends, and has springs of 1 eV/Å² and the improved tangent. FIRE moves it to 0.3 eV/Å or for 25 steps, and then, with its top image climbing and looser limits for the others, to 0.04 eV/Å or for 80 steps. A band that passes a resting place is split there. A top image that hasn't settled is then moved on its own, by BFGS. A hop is given up if its ends relax to other places, if over 0.12 eV/Å is left on its top image, or if an atom jumps over 2.2 Å between images. In a larger cell BFGS relaxes each form and saddle to 0.01 eV/Å or for 110 steps, with a saddle kept from moving along its unstable mode, or along its band if none is found. It counts as lost there if its fastest atom's distance to one of its 4 nearest neighbours changes by over 0.3 Å. Any band still running 120 minutes into the search is stopped, and so is any relaxation at 180 minutes.", "Fixed settings of the denser bands in PET-MAD: up to 12 hops that still have no saddle, and may decide the easiest path or the barrier that was asked for, get such bands from two starts, and keep the lower. Those have 7 to 35 images between their ends, whatever number the run has set, and springs of 5 eV/Å². FIRE moves them whole for up to 250 steps, and only then do their top images climb, by BFGS. They are given up 220 minutes into the search, and in this potential the search's other two limits on time are 180 minutes longer than usual.", "Fixed settings of DFT's correction of a hop: it takes up to 10 quasi-Newton steps, which start from the potential's force constants and move no atom over 0.2 Å. They end once the next is predicted to change the energy by under 0.02 eV, or 0.06 after the last that is allowed, and that change is added. A saddle whose first forces reach 0.15 eV/Å (rms) is also tested by a step off it, if any step is left.", "The values leave out spin–orbit coupling.", "The remaining notes are on the crystal's structure and ground state.", "Without spin–orbit coupling, a narrow gap in r²SCAN+rVV10 of a compound of Sb, Te, Hg or Tl can be too wide as well as too narrow.", "With spin–orbit coupling a gap in r²SCAN+rVV10 is usually too narrow, so it needn't be nearer the real one than the gap without."], "structure": {"cell": {"a": 4.476, "c": 6.34}, "sites": [["In", "1a", 0, 0, 0], ["Al", "1c", 0.5, 0.5, 0.5], ["Sb", "2g", 0, 0.5, 0.2669]], "relaxed_in": "r²SCAN+rVV10", "starting_structure": "a calculated one from the Materials Project"}, "values": {"barrier_eV": 0.73, "path_crosses_the_crystal": "in the ab plane", "hops_calculated_in_DFT": [{"between": "form A and form C", "length_Å": 2.75, "direction": "along ⟨201⟩", "saddle_above_the_lowest_form_eV": 0.73}, {"between": "form B and form C", "length_Å": 2.73, "direction": "along ⟨201⟩", "saddle_above_the_lowest_form_eV": 0.76}], "neighbours_of_the_moving_ion": {"at_the_limiting_saddle": "3 Sb at 2.72 to 2.76 Å, 2 Al at 2.84 Å and 1 In at 2.86 Å", "nearest_other_atom_there": "In at 3.59 Å", "nearest_Sb_there_had_they_not_moved": "2.67 to 2.75 Å"}, "size_correction_in_the_barrier_eV": 0.02, "by_the_learned_potential_alone": {"barrier_eV": 0.75, "energies_along_the_limiting_hop_without_size_correction_eV": [0.0, 0.18, 0.6, 0.73, 0.55, 0.28, 0.2], "limiting_hop_bows_by_Å": 0.0}}, "ground_state": {"method": "r²SCAN+rVV10", "program": "dft", "energy_above_hull_meV_per_atom": 8, "magnetic_order": "none"}, "notes_on_the_results": {"notes": ["As the potential relaxes it, without DFT, the interstitial can rest in several forms. Form A is at (0.00, 0.00, 0.50), with 4 Sb at 2.74 Å, 4 Al at 3.23 Å and 2 In at 3.29 Å. Form B, which is 0.22 eV higher, is at (0.50, 0.50, 0.00), with 4 Sb at 2.81 Å, 2 Al at 3.22 Å and 4 In at 3.29 Å. Form C, which is 0.25 eV higher, is at (0.50, 0.00, 0.25), with 2 Al at 2.80 Å, 2 In at 2.93 Å and 6 Sb at 3.13 to 3.23 Å.", "On the potential's interstitial and saddle, r²SCAN+rVV10 found forces of 0.13 eV/Å (rms). Relaxing them in r²SCAN+rVV10 moved atoms by up to 0.60 Å. That took 1 step for the interstitial and 3 steps for the saddle.", "Of 4 candidate hops, the potential has a finished band for 2. Those with no finished band include one from form C to form C, in which 2 atoms move, by 2.75 and 2.74 Å, whose roughly relaxed middle lies at 1.32 eV.", "Joining hops into one network in all three directions takes 0.76 eV, by a calculation that rests partly on structures which only the potential relaxed.", "In the supercell the potential has 0.73 eV for the saddle that limits its own easiest path, and on the same structures, with no atom moved, a second potential, PET-OMat, has 0.77 eV.", "The remaining notes are on the crystal's structure and ground state.", "The crystal lies 8 meV per atom above another structure of this formula, one from Alexandria in space group I-42d."]}, "run_times": {"this_property": ["The learned potential PET-MAD, relaxations and nudged elastic bands for an interstitial's hops, then single points of the smaller cell in PET-OMat (65 atoms, at least 2 paths, minima and saddles relaxed again with 257 atoms): 74 s on 16 vCPUs (Intel Xeon).", "The learned potential PET-MAD, finite-difference Hessian to precondition DFT's steps, 3 runs (65 atoms): 43 to 61 s each on 4 vCPUs (AMD EPYC), summing to 2.7 min.", "r²SCAN+rVV10 single point, 10 runs (65 atoms, 1 k-point, charged cell): 12 to 19 s each on 16 vCPUs (AMD EPYC), summing to 2.4 min.", "Together these used 70 vCPU-minutes."]}}